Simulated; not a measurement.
{"material": "amorphous Hf₆₅Ti₃₅ oxide", "nominal_atomic_percent": {"Hf": 21.67, "O": 66.67, "Ti": 11.67}, "how_its_cells_were_made": "The learned potential PET-MAD-S 1.6 cooled 6 melts of about 102 atoms (starting temperature 4000 to 4400 K) at 88 to 96 K/ps, with its pressure corrected to DFT's, to 45% of their starting temperature, and then to 300 K in a few ps. VASP, in r²SCAN+rVV10 without spin, then relaxed each glass's atoms and volume at 0 K. Springs kept the hot anions from pairing. So fast a quench leaves more disorder than a real glass has, and the composition may really crystallise or unmix.", "cell": "Number 4 of 6. One cell's values scatter about the glass's.", "atoms_in_the_cell": {"Hf": 22, "O": 66, "Ti": 11}, "structure": {"method": "A learned potential's quench, last relaxed in r²SCAN+rVV10 by our DFT code.", "cubic_cell_side_angstrom": 10.495, "positions_angstrom": {"Hf": [[5.42, 0.98, 1.63], [10.07, 8.56, 9.37], [2.54, 10.31, 10.48], [10.48, 5.23, 7.72], [3.04, 10.4, 5.58], [7.92, 4.24, 5.81], [1.06, 7.53, 4.9], [5.77, 9.36, 8.9], [4.34, 8.7, 3.03], [8.42, 8.04, 6.64], [6.62, 4.16, 2.52], [9.82, 1.27, 4.8], [10.18, 4.39, 3.68], [5.21, 7.57, 5.99], [4.27, 6.91, 0.36], [2.47, 7.76, 8.0], [2.42, 2.26, 2.74], [3.23, 5.42, 3.16], [7.45, 7.42, 0.67], [8.03, 0.74, 10.15], [5.01, 2.62, 4.97], [0.44, 0.64, 7.81]], "O": [[7.97, 8.98, 9.79], [0.42, 2.72, 7.81], [3.81, 5.27, 9.87], [9.08, 1.24, 6.81], [7.91, 0.27, 4.85], [7.39, 6.18, 2.33], [0.66, 2.6, 3.68], [9.51, 7.27, 0.45], [4.41, 8.67, 7.52], [0.27, 7.71, 2.79], [9.6, 7.95, 5.01], [7.77, 0.95, 1.72], [6.15, 10.38, 0.17], [9.85, 10.44, 3.25], [1.99, 4.67, 8.02], [5.77, 4.54, 8.42], [8.79, 2.98, 4.52], [6.84, 0.8, 8.46], [0.12, 5.22, 1.77], [8.63, 5.58, 4.33], [1.13, 7.01, 9.52], [6.05, 7.26, 9.56], [4.6, 9.21, 4.96], [9.1, 6.88, 8.2], [2.26, 8.62, 6.15], [3.56, 2.99, 9.19], [0.16, 4.38, 9.8], [1.5, 9.49, 8.67], [6.79, 2.54, 6.19], [5.94, 10.04, 3.01], [3.84, 9.95, 1.56], [7.76, 5.41, 10.38], [2.58, 4.0, 1.61], [1.54, 1.41, 9.69], [4.22, 6.84, 4.2], [8.16, 8.61, 2.27], [5.54, 7.8, 1.62], [3.88, 6.3, 7.06], [3.51, 3.66, 4.01], [0.97, 9.0, 0.7], [6.84, 9.23, 7.04], [4.92, 0.9, 6.32], [2.56, 1.04, 7.26], [6.89, 6.44, 6.8], [0.89, 0.43, 5.68], [9.82, 0.18, 9.56], [3.53, 8.4, 9.84], [2.75, 6.93, 1.73], [5.88, 3.02, 0.79], [3.52, 1.18, 4.07], [7.01, 7.85, 4.75], [8.41, 4.45, 7.8], [0.96, 6.77, 6.82], [1.43, 5.68, 4.11], [5.93, 2.28, 3.2], [8.61, 3.82, 2.15], [6.21, 4.41, 4.53], [4.13, 3.32, 6.72], [3.66, 1.88, 1.08], [10.1, 4.59, 5.9], [8.59, 2.67, 10.18], [4.87, 5.11, 1.78], [2.19, 9.13, 3.73], [9.75, 9.27, 7.44], [4.19, 0.31, 9.18], [1.54, 0.65, 1.83]], "Ti": [[0.69, 6.84, 1.1], [7.78, 10.24, 3.04], [8.23, 7.23, 3.63], [0.8, 9.58, 2.48], [7.3, 0.83, 6.64], [9.11, 4.19, 0.39], [4.11, 1.62, 7.89], [4.16, 3.67, 0.49], [1.45, 3.17, 9.16], [7.14, 5.58, 8.54], [3.88, 4.67, 7.94]]}}, "density": {"method": "The volume that VASP's r²SCAN+rVV10 gave after the learned potential's quench.", "known_error": "It was 4% from the measured density (root mean square) in 45 oxide glasses and dense films.", "g_per_cm3": 7.91}, "thermal_conductivity": {"method": "Calculated by the harmonic theory of Allen and Feldman, in r²SCAN+rVV10 without spin, by our plane-wave PAW DFT code. That relaxed the cell's atoms again at its volume, to 0.003 eV/Å, and found its force constants by perturbation theory, at 500 eV and Γ. They were interpolated to 4×4×4 wavevectors, with the long-ranged forces of the Born charges. A mode's diffusivity sums its couplings to the others by the heat flux, and we gave that sum's delta function a Gaussian's standard deviation of 1.2 meV, which is four spacings of the lower half of the modes. The modes have Bose–Einstein statistics, and the structure is frozen at every temperature. Anharmonicity, the long free paths of sound waves, any electrons' heat and a film's interfaces are left out.", "known_error": "It usually reads low, and it failed its check on films. For about 55 bulk oxide glasses at room temperature, it gave a median 0.8 of the measured value, and 0.65 to 1.1 for eight in ten. About a quarter of those were measured as diffusivities, which we multiplied by our own heat capacities. For 19 oxide and nitride films the median was 0.8 too, but that range was 0.5 to 1.6, and it predicted the changes between one laboratory's films no better than assuming none. In–Zn and In–Ga–Zn oxides read 0.45 to 0.75, and no oxide of Hf or Zr could be checked. Other temperatures are nearly unchecked, and the cold values can be much lower still, as Si₃N₄'s was at 100 K.", "at_300_k_w_per_m_k": 0.886, "along_x_y_and_z_at_300_k_w_per_m_k": [0.915, 0.85, 0.893], "by_temperature_w_per_m_k": {"100 K": 0.396, "150 K": 0.572, "200 K": 0.71, "250 K": 0.812, "300 K": 0.886, "400 K": 0.981, "500 K": 1.03, "600 K": 1.07}}, "dielectric_response": {"method": "Perturbation theory in r²SCAN+rVV10 by our DFT code, on a shifted 2×2×2 mesh, with the ions' part from the harmonic modes at Γ. One soft mode can dominate that part in a cell.", "known_error": "These weren't themselves checked against measurements. In 356 oxide cells both constants were a median 2% above those of a method in VASP, whose static constant erred by about 25% against measured oxides. That one was 1.6 to 1.8 times too high for five of nine films with much La or Zr, and only 0.4 to 0.6 of the four highest measured constants, those of Nb₂O₅, SrTa₂O₆, LaLuO₃ and a bismuth borate.", "electronic_dielectric_constant": 4.83, "static_dielectric_constant": 21.9, "mean_born_charges_e": {"Hf": 5.17, "O": -2.54, "Ti": 4.91}}, "run_times": ["r²SCAN+rVV10 relaxation, perturbation theory with a field and Allen–Feldman sums in our DFT code (99 atoms): 683 s on 16 vCPUs (AMD EPYC)."]}